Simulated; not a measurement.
{"formula": "Na2Ca3Al2F14", "space_group": "I2_13", "property": "electric field gradients and quadrupole couplings", "method": {"name": "r²SCAN", "program": "dft", "known_error": "In our tests on 74 crystals, 83 quadrupole couplings of various elements lay typically 10% from the measured ones, and within 25% four times in five, though small ones can be far off."}, "notes": ["The gradients are for atoms at rest. Vzz is the tensor's principal value of largest size. A coupling is the size of eQVzz/h, for the isotope's tabulated quadrupole moment Q (Stone, IAEA, INDC(NDS)-0833, 2021). A site's number counts its element's sites in the structure's order.", "The remaining notes are on the crystal's structure and ground state.", "The gap of a halide in r²SCAN is typically 25 to 35% too narrow, by our tests."], "caution": "Some of these results are doubtful; see the notes after them.", "values": {"sites": {"Na": {"Vzz_1e21_V_per_m2": -1.34, "asymmetry": 0.0, "isotope": "23Na", "quadrupole_coupling_size_MHz": 3.37, "highest_NQR_line_MHz": 1.68}, "Ca": {"Vzz_1e21_V_per_m2": 1.81, "asymmetry": 0.82, "isotope": "43Ca", "quadrupole_coupling_size_MHz": 1.79, "highest_NQR_line_MHz": 0.355}, "Al": {"Vzz_1e21_V_per_m2": 0.108, "asymmetry": 0.0, "Vzz_axis": "along ⟨111⟩", "isotope": "27Al", "quadrupole_coupling_size_MHz": 0.383, "highest_NQR_line_MHz": 0.115}, "F1": {"Vzz_1e21_V_per_m2": 0.53, "asymmetry": 0.0}, "F2": {"Vzz_1e21_V_per_m2": 5.85, "asymmetry": 0.3}, "F3": {"Vzz_1e21_V_per_m2": 5.35, "asymmetry": 0.44}}}, "structure": {"cell": {"a": 10.201}, "sites": [["Na", "8a", 0.0844, 0.0844, 0.0844], ["Ca", "12b", 0.4663, 0, 0.25], ["Al", "8a", 0.2472, 0.2472, 0.2472], ["F", "8a", 0.4605, 0.4605, 0.4605], ["F", "24c", 0.1194, 0.136, 0.3058], ["F", "24c", 0.1364, 0.3631, 0.8142]], "relaxed_in": "r²SCAN", "starting_structure": "a measured one from the Crystallography Open Database"}, "ground_state": {"method": "r²SCAN", "program": "dft", "energy_above_hull_meV_per_atom": 0, "magnetic_order": "none"}, "notes_on_the_results": {"notes": ["Among the atoms of Al, Vzz lies along 4 different directions.", "By Löwdin's projections, Al's p orbital along the axis of Vzz holds 0.38 electrons, and the two across it 0.37 each on average. These counts move charge from anions to cations, so they compare only between sites with like neighbours, and to about 0.03 electron. In our tests an imbalance of under 0.2 electron followed the gradient poorly.", "Where the asymmetry is near 1, Vzz's sign and axis say little."]}, "run_times": {"this_property": ["r²SCAN single point with electric field gradients (42 atoms, 5×5×5 k-mesh): 10 s on 16 vCPUs (AMD EPYC).", "r²SCAN single point (42 atoms, 5×5×5 k-mesh): 17 s on 16 vCPUs (AMD EPYC).", "Together these used 7.2 vCPU-minutes."]}}